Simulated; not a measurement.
{"formula": "CeYCl5", "space_group": "P2_1/m", "property": "orbital make-up of the electronic states", "method": {"name": "r²SCAN+U (U = 1 eV on Ce), with Löwdin's projections of the states", "program": "dft", "known_error": "We haven't tested it with a U on an f shell, and without a U another choice of orbitals often changes a share by 10 to 60% of itself, and typically moves a centre by 0.1 eV, or by 0.3 for an early metal's d and 0.7 for a metal's p."}, "notes": ["The DFT code projects the states on free atoms' orbitals, made orthogonal by Löwdin's method, and our own script averages over energy, so counts and shares are approximate.", "A shell's centre is the mean energy of the middle 80% of its filled states, over all its element's atoms, and its marks are the means around their 10% and 90% points. Its count includes its share of the bonds, so a formally empty shell has one too.", "The U lowers the filled states of the shell that it acts on and raises the empty ones, so these figures depend on its size.", "The shares of the highest filled and the lowest empty state are means over any states that are degenerate with them. Those within 0.3 eV can differ, since a flatter band nearby can outweigh that state.", "The rest of the states lies in shells that aren't named, such as most elements' outer s, or in no orbital, as between the atoms. Most metals' empty p shells aren't projected on, so their neighbours' counts and shares take in part of that weight.", "The d shells of Ce and Y are wide enough to take in part of the neighbours' states, so their weight in the filled states can be too high.", "These states are calculated without spin–orbit coupling, which would split Ce 4f.", "The remaining notes are on the crystal's structure and ground state.", "In our tests on UO₂, CeO₂ and CeF₃, the gap in r²SCAN+U was about 1 to 3 eV too narrow (against the measured gaps in Chen and Kaltsoyannis, J. Phys. Chem. C 126, 11426, 2022; Lukens et al., Chemical Science, 2023; and Itoh et al., Journal of Luminescence, 2009).", "r²SCAN+U can choose the wrong magnetic order, or give one to a crystal that really has none."], "caution": "The crystal's structure or ground state is in some doubt; see the notes after the results.", "values": {"filled_shells": {"Ce 5d": {"electrons_per_atom": 1.4, "centre_eV": -4.89, "lower_mark_eV": -7.0, "upper_mark_eV": -0.1}, "Ce 4f": {"electrons_per_atom": 1.3, "centre_eV": -1.08, "lower_mark_eV": -2.8, "upper_mark_eV": -0.2}, "Y 4d": {"electrons_per_atom": 1.5, "centre_eV": -4.5, "lower_mark_eV": -6.6, "upper_mark_eV": -0.1}, "Cl 3p": {"electrons_per_atom": 5.4, "centre_eV": -5.25, "lower_mark_eV": -6.4, "upper_mark_eV": -4.2}}, "shares_within_0.3_eV_of_the_valence_band_top_percent": {"Y 4d": 37, "Ce 5d": 26, "Ce 4f": 22, "Cl 3p": 8, "the rest": 8}, "shares_within_0.3_eV_of_the_conduction_band_bottom_percent": {"Ce 4f": 74, "Y 4d": 12, "Ce 5d": 8, "Cl 3p": 3, "the rest": 2}, "shares_of_the_highest_filled_state_percent": {"Y 4d": 42, "Ce 5d": 38, "Cl 3p": 10, "Ce 4f": 2, "the rest": 8}, "shares_of_the_lowest_empty_state_percent": {"Ce 4f": 96, "Ce 5d": 2, "Cl 3p": 1}, "other_spins_edge_below_the_valence_band_top_eV": 3.8, "other_spins_edge_above_the_conduction_band_bottom_eV": 0.17, "top_and_bottom_have_opposite_spins": false}, "structure": {"cell": {"a": 7.288, "b": 4.018, "c": 12.577, "beta": 91.14}, "sites": [["Ce", "2e", 0.0616, 0.25, 0.3331], ["Y", "2e", 0.5754, 0.25, 0.8457], ["Cl", "2e", 0.1569, 0.25, 0.5675], ["Cl", "2e", 0.32, 0.25, 0.0141], ["Cl", "2e", 0.6582, 0.25, 0.219], ["Cl", "2e", 0.6517, 0.25, 0.6342], ["Cl", "2e", 0.9486, 0.25, 0.8331]], "relaxed_in": "r²SCAN+U (U = 1 eV on Ce)", "starting_structure": "a calculated one from the Alexandria database"}, "ground_state": {"method": "r²SCAN+U", "program": "dft", "energy_above_hull_meV_per_atom": 2, "magnetic_order": "ferromagnetic", "kind_of_order_is_decided_in_this_method": false}, "notes_on_the_results": {"notes": ["Energies are from the valence-band top, and states are counted down to −12 eV, or −17 for Ce 5d, Y 4d and Cl 3p. A shell may have gaps between its marks, so its centre is a mean and needn't be a level. Weight in a distant band can pull a mark far out, and the centre too.", "The remaining notes are on the crystal's structure and ground state.", "The magnetic order is undecided, since the lowest states are too close to rank with confidence.", "An order of the f orbitals shifts atoms by up to 0.02 Å, which is averaged out in the structure that is given.", "The electrons with a U may settle in several states, and this is the lowest that a search found in this cell."]}, "run_times": {"this_property": ["r²SCAN+U single point with density of states (14 atoms, 84 k-points, 560-point k-mesh for the density of states, spin-polarised): 4.0 min on 16 vCPUs (Intel Xeon)."]}}